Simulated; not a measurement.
{"series": "Capture at the levels of Ca_Al–Ca_Al in wurtzite AlN", "what_changes": "the charge", "about": "These values are gathered from the members' own records, and the series may have further members that aren't given here. A pair of members is compared in the methods that have both. The methods disagree on it if two put it in opposite orders, each by more than any stated margin, and it's otherwise too close to tell if one is within that margin. Signs are counted likewise. A percentage is null where the mean size is within the margin. Agreement between methods doesn't show that they're right.", "quantities": [{"quantity": "the level above the valence band, in eV", "methods_and_checks": ["DFT, in supercells of 120 to 224 sites, with the screened hybrid HSE06, r²SCAN with 1/ε∞ of exact exchange (DD-r²SCAN), the middle-range hybrid HISS and plain r²SCAN. Each has its own band edges and its own curves, along the line between the two charges' minima. A small v is a vacancy. HSE06's levels passed their lab check, missing 55 measured ones, mostly in Si, Ge and GaN, by 0.13 eV on average (10% of the gap), while HISS's and r²SCAN's failed it. HSE06's differences within a host missed by 0.14 eV, nearly their own mean size, its only three in oxides were about 0.4 eV too shallow, and no gate oxide or silicon nitride was checked."], "members": [{"member": "(+2/+1)", "note": "Its own record has further notes. It's outside the gap in r²SCAN.", "HSE06": 0.1, "DD-r²SCAN": 0.63, "HISS": 0.53, "r²SCAN": -0.33}, {"member": "(+1/0)", "note": "Its own record has further notes.", "HSE06": 0.55, "DD-r²SCAN": 1.09, "r²SCAN": 0.11}, {"member": "(0/-1)", "note": "Its own record has further notes.", "DD-r²SCAN": 1.53, "HISS": 1.43, "r²SCAN": 0.59}, {"member": "(-1/-2)", "note": "Its own record has further notes.", "HSE06": 1.85, "DD-r²SCAN": 2.42, "HISS": 2.36, "r²SCAN": 1.37}]}, {"quantity": "the mean of the two charges' relaxation energies, in eV", "methods_and_checks": ["DFT, in supercells of 120 to 224 sites, with the screened hybrid HSE06, r²SCAN with 1/ε∞ of exact exchange (DD-r²SCAN), the middle-range hybrid HISS and plain r²SCAN. Each has its own band edges and its own curves, along the line between the two charges' minima. A small v is a vacancy. These missed their lab check: 20 in HSE06, mostly in GaN, were too large by 0.17 eV on average (53% of their mean), as an offset and not a factor, though changes within a host were good to 28%."], "members": [{"member": "(+2/+1)", "note": "Its own record has further notes."}, {"member": "(+1/0)", "note": "Its own record has further notes.", "HSE06": 0.73, "DD-r²SCAN": 0.86, "HISS": 0.92, "r²SCAN": 0.43}, {"member": "(0/-1)", "note": "Its own record has further notes.", "HSE06": 0.74, "DD-r²SCAN": 0.86, "HISS": 0.93, "r²SCAN": 0.49}, {"member": "(-1/-2)", "note": "Its own record has further notes.", "HSE06": 0.74, "DD-r²SCAN": 0.8, "HISS": 0.83, "r²SCAN": 0.61}], "agreement": {"margin": 0.03, "all methods": {"on_each_member's_sign": {"agree": 3, "disagree": 0}, "on_each_pair's_order": {"agree": 0}}, "DD-r²SCAN against HSE06": {"on_each_member's_sign": {"agree": 3, "disagree": 0}, "on_each_pair's_order": {"agree": 0, "disagree": 0, "too_close_to_tell": 3}, "mean_difference": 0.103, "mean_absolute_difference_as_percent_of_the_mean_size": 14.0, "mean_absolute_difference_in_changes_between_members_as_percent_of_their_mean_size": null}, "HISS against HSE06": {"on_each_member's_sign": {"agree": 3, "disagree": 0}, "on_each_pair's_order": {"agree": 0, "disagree": 0, "too_close_to_tell": 3}, "mean_difference": 0.157, "mean_absolute_difference_as_percent_of_the_mean_size": 21.3, "mean_absolute_difference_in_changes_between_members_as_percent_of_their_mean_size": null}, "r²SCAN against HSE06": {"on_each_member's_sign": {"agree": 3, "disagree": 0}, "on_each_pair's_order": {"agree": 0, "disagree": 0, "too_close_to_tell": 3}, "mean_difference": -0.227, "mean_absolute_difference_as_percent_of_the_mean_size": 30.8, "mean_absolute_difference_in_changes_between_members_as_percent_of_their_mean_size": null}}}, {"quantity": "the classical barrier to capturing a hole, in eV, where the level is in the gap and the curves give one under 2.5", "methods_and_checks": ["DFT, in supercells of 120 to 224 sites, with the screened hybrid HSE06, r²SCAN with 1/ε∞ of exact exchange (DD-r²SCAN), the middle-range hybrid HISS and plain r²SCAN. Each has its own band edges and its own curves, along the line between the two charges' minima. A small v is a vacancy. These missed their lab check: half of 16 in HSE06 were 0.12 to 2.3 eV where the measured activation energy is under 0.09, so a high one doesn't show that the real capture is slow."], "members": [{"member": "(+2/+1)", "note": "Its own record has further notes."}, {"member": "(+1/0)", "note": "Its own record has further notes. HSE06's, DD-r²SCAN's and HISS's rest on an extended curve.", "HSE06": 0.01, "DD-r²SCAN": 0.03, "HISS": 0.0, "r²SCAN": 0.06}, {"member": "(0/-1)", "note": "Its own record has further notes. HSE06's, DD-r²SCAN's, HISS's and r²SCAN's rest on an extended curve.", "HSE06": 0.04, "HISS": 0.09, "r²SCAN": 0.05}, {"member": "(-1/-2)", "note": "Its own record has further notes. HSE06's, DD-r²SCAN's and HISS's rest on an extended curve."}]}]}